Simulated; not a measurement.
{"title": "On InF₃(01-12), one In atom takes 2 OCH₃ in exchange for the surface's halide", "sort": "ligand exchange", "process": "A model of a step in thermal atomic layer etching. Materials and reagents are varied systematically, so this pair needn't be a known or workable etch.", "surface": "InF₃(01-12). The reacting atom is one of the top In atoms, chosen for its low coordination. It starts with 6 F as neighbours, of which no F is terminal.", "notation": "Each energy is that of its equation's right side less the left, so it's negative where energy is released. What isn't in square brackets is a gas.", "series": [{"series": "On fluorides and fluorinated surfaces, a metal atom takes 2 OCH₃ in exchange for the surface's halide", "what_changes": "the surface", "here": "InF₃(01-12)"}, {"series": "On InF₃(01-12), one In atom takes 2 of an anionic ligand in exchange for the surface's halide", "what_changes": "the ligand", "here": "OCH₃"}, {"series": "On InF₃(01-12), one In atom takes one OCH₃ after another", "what_changes": "their number", "here": 2}], "method": {"slab": "The slab was cut from the crystal, at r²SCAN+rVV10's lattice, as a stoichiometric and nonpolar one whose ending the learned potential PET-MAD chose. Both its sides were relaxed in r²SCAN+rVV10 before its lowest atoms were held. As it relaxed, the face rebuilt itself, so that its top octahedra share edges in pairs, and none has a terminal F. For this record DFT relaxed all but the 24 held atoms of the slab's 96 (In₂₄F₇₂), in a periodic cell of 11.46 by 11.74 Å at 61° (1.17 nm²) that is 30 Å high.", "dft": "Plane-wave PAW DFT in our DFT code, with a cutoff of 570 eV (around which the plane waves fade out), the Γ point alone, Gaussian smearing of 0.02 eV and a dipole correction. Each gas is one molecule in a box, at the same cutoff. Structures were converged on r²SCAN+rVV10's own forces, to 0.03 eV/Å unless a doubt says otherwise, by our optimiser, in which a learned potential only chooses the next point. Each energy is then a single point with a search for lower electronic states, magnetic ones included. The values in HSE06-D3(BJ), rev-vdW-DF2, RPBE and ωB97M-V are such single points on r²SCAN+rVV10's structures, and not those methods' own minima or saddles. RPBE has no dispersion term, so can put a state that dispersion binds, as it does a large adsorbed molecule, far too high.", "search": "Each changed surface was searched with the potential PET-MAD-S 1.6, learned from r²SCAN without spin, with D3(BJ) added, in 144 to 480 relaxations from random starts, short hot dynamics, ligands placed anew and hops of anions. Only forms in which every ligand is whole and bonded to the reacting atom, and no other metal atom has moved by over 1.6 Å, were counted. Those counts include a deeper search, from new starts and with more moves of anions, for the surface with 2 OCH₃ on its In atom and 2 F fewer and the surface without its In atom and 3 F. The vacancy was also searched without the limit on moves, which found nothing over 0.1 eV below the given form. More starts were then made from these states' forms and their relatives' (with other ligands, or more or fewer, on this slab or a like one), and most were first relaxed and ranked with a second learned potential. Such a start led DFT to the given form of [the surface without its In atom and 3 F]. This record's counts and times leave out that ranking, and the starts that weren't kept. Molecules' shapes and spins were searched with the learned potential OrbMol-v2. DFT relaxed the lowest one or few of each, and its own lowest is given. A lower form may exist.", "crystal": "The bulk crystal is InF₃ in the space group R-3c, relaxed in r²SCAN+rVV10, with a 5×5×5 mesh of k-points."}, "known_errors": ["This sort missed our check against the temperatures at which chlorosilanes and TiCl₄ begin to etch fluoride powders, which tests only an order. Over 17 cases, the energy of an atom's whole removal from one flat face in r²SCAN+rVV10 put 28 of 38 like pairs (74%) in the measured order, where the mark was 75% and chance gives 50%. Those cases rest on seven slabs, and no other ligand or sort of surface was tested.", "A search with twice the effort and another seed led DFT to a form of one of the changed surfaces over 0.1 eV lower in 11 of 46 repeated cases (by up to 1.33 eV). Those repeats were made without any deeper search. On halides, slabs with 1.5 to 2.1 times the atoms changed 12 cases' energies by 0.076 eV on average (2.1% of their mean size), and by at most 0.22. VASP, on the same structures and where it found the same total moments, changed 26 cases' energies by 0.035 eV on average (1.3% of their mean size), and by at most 0.18. A finer k-mesh changed 24 cases' energies by 0.007 eV on average (0.2% of their mean size), and by at most 0.08.", "With two or more ligands on the atom, one search alone can miss a far lower form. ", "Molecules and crystals passed our check of the changes between like cases, against measured or tabulated enthalpies, which include the vibrations that these energies lack. r²SCAN+rVV10's mean errors, with their shares of the enthalpies' mean size, were 0.17 eV (5%) for 19 sublimations of halides, 0.10 eV (9%) for 13 gaseous dimers and adducts, 0.31 eV (33%) for 9 gas reactions that each exchange two to four F for Cl (half of it from InF₃ alone) and 0.33 eV (35%) for 4 reactions that form gaseous acetylacetonates. In the first two groups its values mostly lie above the enthalpies. On r²SCAN+rVV10's structures the four shares were 4, 8, 50 and 52% in HSE06-D3(BJ); 11, 10, 39 and 46% in rev-vdW-DF2; 43, 42, 41 and 53% in RPBE; 4, 5, 35 and 24% in ωB97M-V.", "Energies are electronic ones, extrapolated to no smearing, with no zero-point, thermal or entropy terms and no spin–orbit coupling. They hold for this slab and coverage, and the slab's size wasn't varied for this case.", "These are differences between minima. No barrier was calculated, nor any decomposition of the ligands, and each gas is the one written molecule, though some would condense or form larger ones."], "values": [{"quantity": "energy to take up the last ligand from its acid", "definition": "[the surface with 1 OCH₃ on its In atom and 1 F fewer] + CH₃OH → [the surface with 2 OCH₃ on its In atom and 2 F fewer] + HF", "eV": {"r²SCAN+rVV10": 0.23, "HSE06-D3(BJ)": 0.21, "rev-vdW-DF2": 0.16, "RPBE": 0.52, "ωB97M-V": 0.19}, "agreement": "The 4 methods with dispersion agree on the sign, and span 0.07 eV, or 30% of r²SCAN+rVV10's value. RPBE, without dispersion, has the same sign as r²SCAN+rVV10."}, {"quantity": "energy for the atom to leave with its ligands", "definition": "[the surface with 2 OCH₃ on its In atom and 2 F fewer] → [the surface without its In atom and 3 F] + InF(OCH₃)₂", "eV": {"r²SCAN+rVV10": 5.11, "HSE06-D3(BJ)": 4.71, "rev-vdW-DF2": 4.14, "RPBE": 2.33, "ωB97M-V": 5.02}, "agreement": "The 4 methods with dispersion agree on the sign, and span 0.97 eV, or 19% of r²SCAN+rVV10's value. RPBE, without dispersion, has the same sign as r²SCAN+rVV10."}, {"quantity": "energy for the atom to leave as its plain halide", "definition": "[the starting surface] → [the surface without its In atom and 3 F] + InF₃", "eV": {"r²SCAN+rVV10": 4.86, "HSE06-D3(BJ)": 4.41, "rev-vdW-DF2": 3.85, "RPBE": 2.49, "ωB97M-V": 4.68}, "agreement": "The 4 methods with dispersion agree on the sign, and span 1.01 eV, or 21% of r²SCAN+rVV10's value. RPBE, without dispersion, has the same sign as r²SCAN+rVV10."}, {"quantity": "energy of the whole removal from this site", "definition": "[the starting surface] + 2 CH₃OH → [the surface without its In atom and 3 F] + InF(OCH₃)₂ + 2 HF", "eV": {"r²SCAN+rVV10": 5.47, "HSE06-D3(BJ)": 5.0, "rev-vdW-DF2": 4.37, "RPBE": 3.19, "ωB97M-V": 5.32}, "agreement": "The 4 methods with dispersion agree on the sign, and span 1.10 eV, or 20% of r²SCAN+rVV10's value. RPBE, without dispersion, has the same sign as r²SCAN+rVV10."}, {"quantity": "energy of the whole removal from the bulk crystal", "definition": "[one In atom's share of the bulk crystal] + 2 CH₃OH → InF(OCH₃)₂ + 2 HF", "eV": {"r²SCAN+rVV10": 4.28, "HSE06-D3(BJ)": 3.92, "rev-vdW-DF2": 3.46, "RPBE": 2.64, "ωB97M-V": 4.15}, "agreement": "The 4 methods with dispersion agree on the sign, and span 0.82 eV, or 19% of r²SCAN+rVV10's value. RPBE, without dispersion, has the same sign as r²SCAN+rVV10."}, {"quantity": "dimerisation energy of the product", "definition": "2 InF(OCH₃)₂ → (InF(OCH₃)₂)₂", "eV": {"r²SCAN+rVV10": -2.43, "HSE06-D3(BJ)": -2.29, "rev-vdW-DF2": -2.03, "RPBE": -1.54, "ωB97M-V": -2.45}, "agreement": "The 4 methods with dispersion agree on the sign, and span 0.42 eV, or 17% of r²SCAN+rVV10's value. RPBE, without dispersion, has the same sign as r²SCAN+rVV10."}, {"quantity": "energy to take up the last ligand from another reagent", "definition": "[the surface with 1 OCH₃ on its In atom and 1 F fewer] + Si(CH₃)₃(OCH₃) → [the surface with 2 OCH₃ on its In atom and 2 F fewer] + SiF(CH₃)₃", "eV": {"r²SCAN+rVV10": -0.32, "HSE06-D3(BJ)": -0.3, "rev-vdW-DF2": -0.34, "RPBE": -0.1, "ωB97M-V": -0.33}, "agreement": "The 4 methods with dispersion agree on the sign, and span 0.04 eV, or 13% of r²SCAN+rVV10's value. RPBE, without dispersion, has the same sign as r²SCAN+rVV10."}, {"quantity": "energy of the whole removal from this site by that reagent", "definition": "[the starting surface] + 2 Si(CH₃)₃(OCH₃) → [the surface without its In atom and 3 F] + InF(OCH₃)₂ + 2 SiF(CH₃)₃", "eV": {"r²SCAN+rVV10": 4.38, "HSE06-D3(BJ)": 3.99, "rev-vdW-DF2": 3.37, "RPBE": 1.96, "ωB97M-V": 4.29}, "agreement": "The 4 methods with dispersion agree on the sign, and span 1.01 eV, or 23% of r²SCAN+rVV10's value. RPBE, without dispersion, has the same sign as r²SCAN+rVV10."}], "states": {"about": "All of these are r²SCAN+rVV10's, unless a key names another method. An atom's number is its place in the cell, and a bonded neighbour is any atom within about 1.3 times the sum of the covalent radii. A slab's gap and edges are those of the whole thin slab at its k-points, surface states and underside included, so they aren't the material's own. Where a molecule has no bound empty level, its LUMO is a state of its box. The dipole is the whole cell's, and is positive where its positive end is on top. Numbers differ from state to state. Positions are those of the reacting atom, its ligands and their bonded neighbours, or of the atoms around a vacancy, with the vacuum along +z.", "each": [{"state": "the starting surface", "formula": "In₂₄F₇₂", "bonded_neighbours_Å": {"In22": "F41 2.08, F42 2.08, F74 2.09, F86 2.09, F88 2.10, F91 2.13"}, "bonds_that_tie_it_to_the_surface_Å": {"In22": [2.08, 2.08, 2.09, 2.09, 2.1, 2.13]}, "bader_charges_e": {"In22": 2.23}, "gap_eV": {"r²SCAN+rVV10": 4.75, "HSE06-D3(BJ)": 6.19}, "band_edges_from_the_vacuum_eV": {"r²SCAN+rVV10": {"highest_filled": -9.62, "lowest_empty": -4.87}, "HSE06-D3(BJ)": {"highest_filled": -10.73, "lowest_empty": -4.55}}, "dipole_e_Å": -0.01, "positions_Å": "In22 2.01 -0.08 14.93; F41 0.46 1.10 15.64; F42 1.37 0.62 13.08; F74 3.32 1.38 15.64; F86 3.42 -1.03 13.72; F88 0.45 -1.48 14.90; F91 3.22 -1.28 16.20"}, {"state": "the surface with 1 OCH₃ on its In atom and 1 F fewer", "formula": "In₂₄CH₃OF₇₁", "other_starts_relaxed_by_dft_lie_higher_by_eV": [0.24], "bonded_neighbours_Å": {"In22": "F42 2.08, F41 2.09, F86 2.09, F74 2.11, F88 2.12, O96 2.13"}, "bonds_that_tie_it_to_the_surface_Å": {"In22": [2.08, 2.09, 2.09, 2.11, 2.12]}, "ligands'_bonds_to_metal_atoms_Å": ["OCH₃: O96–In22 2.13, O96–In24 2.13"], "rise_from_its_starting_place_Å": 0.01, "bader_charges_e": {"In22": 2.19, "O96": -1.18, "sum over the ligands": -0.6}, "gap_eV": {"r²SCAN+rVV10": 3.01, "HSE06-D3(BJ)": 4.22}, "dipole_e_Å": 0.27}, {"state": "the surface with 2 OCH₃ on its In atom and 2 F fewer", "formula": "In₂₄C₂H₆O₂F₇₀", "other_starts_relaxed_by_dft_lie_higher_by_eV": [0.22, 0.36], "bonded_neighbours_Å": {"In22": "F42 2.08, F85 2.09, F41 2.11, F87 2.13, O100 2.13, O95 2.16"}, "bonds_that_tie_it_to_the_surface_Å": {"In22": [2.08, 2.09, 2.11, 2.13]}, "ligands'_bonds_to_metal_atoms_Å": ["OCH₃: O95–In22 2.16, O95–In24 2.14", "OCH₃: O100–In20 2.09, O100–In22 2.13"], "rise_from_its_starting_place_Å": 0.01, "bader_charges_e": {"In22": 2.16, "O95": -1.18, "O100": -1.18, "sum over the ligands": -1.23}, "gap_eV": {"r²SCAN+rVV10": 2.98, "HSE06-D3(BJ)": 4.2}, "band_edges_from_the_vacuum_eV": {"r²SCAN+rVV10": {"highest_filled": -7.13, "lowest_empty": -4.15}, "HSE06-D3(BJ)": {"highest_filled": -8.0, "lowest_empty": -3.8}}, "dipole_e_Å": 0.44, "positions_Å": "In20 4.85 2.54 14.90; In22 2.05 -0.04 14.94; In24 4.35 -2.50 14.92; F41 0.41 1.07 15.66; F42 1.38 0.63 13.09; F85 3.54 -0.93 13.77; F87 0.47 -1.47 14.87; O95 3.18 -1.32 16.27; C96 2.59 -1.87 17.45; H97 3.29 -2.54 17.95; H98 2.35 -1.05 18.14; H99 1.68 -2.42 17.22; O100 3.25 1.52 15.76; C101 3.12 1.70 17.18; H102 3.37 2.74 17.44; H103 2.09 1.52 17.48; H104 3.79 1.02 17.71"}, {"state": "CH₃OH", "formula": "CH₄O", "bonded_neighbours_Å": {"H1": "O2 0.96"}, "bader_charges_e": {"H1": 0.56, "O2": -1.11}}, {"state": "HF", "formula": "HF", "bonded_neighbours_Å": {"H1": "F2 0.92"}, "bader_charges_e": {"H1": 0.72, "F2": -0.72}}, {"state": "the surface without its In atom and 3 F", "formula": "In₂₃F₆₉", "other_starts_relaxed_by_dft_lie_higher_by_eV": [0.22, 0.49, 0.71, 0.75], "bonded_neighbours_Å": {"F41": "In21 2.05, In8 2.10", "In21": "F40 1.93, F34 2.05, F41 2.05, F81 2.09, F69 2.09", "F40": "In21 1.93", "F84": "In9 2.07, In23 2.17", "F72": "In20 2.10, In17 2.14", "In23": "F59 2.07, F75 2.09, F68 2.10, F87 2.10, F74 2.15, F84 2.17", "F87": "In23 2.10, In9 2.14", "In9": "F84 2.07, F77 2.09, F82 2.10, F88 2.10, F43 2.10, F87 2.14"}, "gap_eV": {"r²SCAN+rVV10": 3.93, "HSE06-D3(BJ)": 5.39}, "dipole_e_Å": -0.36, "positions_Å": "In9 -5.19 -0.58 14.92; In21 -0.12 1.24 14.42; In23 -7.16 -3.26 14.96; F40 -0.06 1.31 16.34; F41 1.30 0.51 13.12; F72 3.00 3.24 15.85; F84 -6.94 -1.30 14.07; F87 -6.02 -2.05 16.24"}, {"state": "InF(OCH₃)₂", "formula": "InC₂H₆O₂F", "other_starts_relaxed_by_dft_lie_higher_by_eV": [0.08], "bonded_neighbours_Å": {"In1": "O8 1.96, O3 1.96, F2 1.96"}, "bader_charges_e": {"In1": 1.86, "F2": -0.73, "O3": -1.12, "O8": -1.12}, "homo_lumo_gap_eV": {"r²SCAN+rVV10": 3.77, "HSE06-D3(BJ)": 4.92}, "positions_Å": "In1 8.02 9.44 8.51; F2 6.83 10.01 9.96; O3 8.88 7.70 8.81; C4 8.49 6.94 9.95; H5 9.30 6.24 10.17; H6 8.32 7.55 10.84; H7 7.58 6.36 9.75; O8 8.14 10.71 7.02; C9 7.50 11.98 7.15; H10 7.23 12.32 6.15; H11 6.58 11.94 7.75; H12 8.17 12.71 7.60"}, {"state": "InF₃", "formula": "InF₃", "bonded_neighbours_Å": {"In1": "F4 1.92, F3 1.92, F2 1.92"}, "bader_charges_e": {"In1": 2.05, "F4": -0.68}}, {"state": "(InF(OCH₃)₂)₂", "formula": "In₂C₄H₁₂O₄F₂", "other_starts_relaxed_by_dft_lie_higher_by_eV": [0.01], "bonded_neighbours_Å": {"In1": "F2 1.96, O3 1.98, O15 2.11, O8 2.12", "In13": "F14 1.96, O20 1.98, O8 2.11, O15 2.12"}, "bader_charges_e": {"In1": 1.95, "In13": 1.95, "F14": -0.73, "O20": -1.14}}, {"state": "Si(CH₃)₃(OCH₃)", "formula": "SiC₄H₁₂O", "bonded_neighbours_Å": {"Si1": "O14 1.65, C6 1.86, C10 1.87, C2 1.87"}, "bader_charges_e": {"Si1": 3.05, "C10": -0.73, "O14": -1.42}}, {"state": "SiF(CH₃)₃", "formula": "SiC₃H₉F", "bonded_neighbours_Å": {"Si1": "F2 1.61, C11 1.86, C3 1.86, C7 1.86"}, "bader_charges_e": {"Si1": 3.06, "F2": -0.88, "C11": -0.75}}]}, "run_times": ["r²SCAN+rVV10 relaxation in our DFT code, with the learned potential PET-MAD choosing the steps, 16 runs (92 to 104 atoms): 27 to 396 s each on 16 vCPUs (AMD EPYC, AMD EPYC 9755, Intel Xeon).", "r²SCAN+rVV10 single point in our DFT code, with a search for lower electronic states, 16 runs (92 to 104 atoms): 34 to 129 s each on 16 vCPUs (AMD EPYC, AMD EPYC 9755, Intel Xeon).", "search for low forms with the learned potential PET-MAD and D3(BJ), 7 runs (92 to 104 atoms): 992 to 2,732 s each on 16 vCPUs (AMD EPYC).", "search for low forms with the learned potential PET-MAD and D3(BJ) (96 atoms): 1,426 s on 32 vCPUs (AMD EPYC).", "rev-vdW-DF2 single point in our DFT code, with a search for lower electronic states, 5 runs (92 to 104 atoms): 29 to 76 s each on 16 vCPUs (AMD EPYC, AMD EPYC 9755, Intel Xeon).", "RPBE single point in our DFT code, with a search for lower electronic states, 5 runs (92 to 104 atoms): 19 to 54 s each on 16 vCPUs (AMD EPYC, AMD EPYC 9755, Intel Xeon).", "HSE06-D3(BJ) single point in our DFT code, with a search for lower electronic states, 2 runs (92 to 96 atoms): 15 s each on one H200.", "ωB97M-V single point in our DFT code, with a search for lower electronic states, 2 runs (92 to 96 atoms): 20 to 52 s each on one H200.", "HSE06-D3(BJ) single point in our DFT code, with a search for lower electronic states, 2 runs (100 to 104 atoms): 195 to 348 s each on 16 vCPUs (AMD EPYC 9R45, Intel Xeon).", "ωB97M-V single point in our DFT code, with a search for lower electronic states, 2 runs (100 to 104 atoms): 1,463 to 2,303 s each on 16 vCPUs (Intel Xeon).", "search for a molecule's low forms with the learned potential OrbMol-v2, 7 runs (2 to 23 atoms): 9 to 109 s each on 8 vCPUs (AMD EPYC, Intel Xeon).", "r²SCAN+rVV10 relaxation of a molecule in our DFT code, with the learned potential OrbMol-v2 choosing the steps, 9 runs (2 to 24 atoms): 12 to 96 s each on 16 vCPUs (AMD EPYC, Intel Xeon).", "r²SCAN+rVV10 single point of a molecule in our DFT code, with a search for lower electronic states, 7 runs (2 to 18 atoms): 32 to 88 s each on 8 vCPUs (AMD EPYC, Intel Xeon).", "rev-vdW-DF2 single point of a molecule in our DFT code, with a search for lower electronic states, 6 runs (2 to 18 atoms): 18 to 36 s each on 8 vCPUs (AMD EPYC).", "RPBE single point of a molecule in our DFT code, with a search for lower electronic states, 6 runs (2 to 18 atoms): 9 to 18 s each on 8 vCPUs (AMD EPYC).", "HSE06-D3(BJ) single point of a molecule in our DFT code, with a search for lower electronic states, 4 runs (2 to 14 atoms): 19 to 38 s each on 8 vCPUs (AMD EPYC).", "ωB97M-V single point of a molecule in our DFT code, with a search for lower electronic states, 3 runs (2 to 6 atoms): 58 to 80 s each on 8 vCPUs (AMD EPYC).", "HSE06-D3(BJ) single point in our DFT code, with a search for lower electronic states (92 atoms): 12 s on one H100.", "ωB97M-V single point in our DFT code, with a search for lower electronic states (92 atoms): 25 s on one H100.", "HSE06-D3(BJ) single point of a molecule in our DFT code, with a search for lower electronic states, 2 runs (12 to 24 atoms): 34 to 98 s each on 16 vCPUs (AMD EPYC, Intel Xeon).", "ωB97M-V single point of a molecule in our DFT code, with a search for lower electronic states, 2 runs (12 to 24 atoms): 109 to 273 s each on 16 vCPUs (AMD EPYC, Intel Xeon).", "r²SCAN+rVV10 single point of a molecule in our DFT code, with a search for lower electronic states, 2 runs (24 atoms): 68 to 106 s each on 16 vCPUs (Intel Xeon).", "rev-vdW-DF2 single point of a molecule in our DFT code, with a search for lower electronic states (24 atoms): 54 s on 16 vCPUs (Intel Xeon).", "RPBE single point of a molecule in our DFT code, with a search for lower electronic states (24 atoms): 21 s on 16 vCPUs (AMD EPYC).", "HSE06-D3(BJ) single point of a molecule in our DFT code, with a search for lower electronic states (18 atoms): 10 s on one H200.", "ωB97M-V single point of a molecule in our DFT code, with a search for lower electronic states, 2 runs (14 to 18 atoms): 18 to 20 s each on one H200.", "a run of our DFT code that needed more memory (14 atoms): 55 s on 8 vCPUs (AMD EPYC).", "r²SCAN+rVV10 single point of the bulk crystal in our DFT code, with a search for lower electronic states (8 atoms): 4 s on 16 vCPUs (AMD EPYC).", "rev-vdW-DF2 single point of the bulk crystal in our DFT code, with a search for lower electronic states (8 atoms): 5 s on 16 vCPUs (AMD EPYC).", "RPBE single point of the bulk crystal in our DFT code, with a search for lower electronic states (8 atoms): 4 s on 16 vCPUs (AMD EPYC).", "HSE06-D3(BJ) single point of the bulk crystal in our DFT code, with a search for lower electronic states (8 atoms): 83 s on 16 vCPUs (AMD EPYC).", "ωB97M-V single point of the bulk crystal in our DFT code, with a search for lower electronic states (8 atoms): 22 s on one H200."]}